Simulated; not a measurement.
{"material": "Fm-3m NbN(100) on I4₁/amd Sn(100)", "family": "joints between two conductors", "design": {"substrate": "Sn", "film": "NbN", "fit": 1}, "method": "One abrupt interface between two stoichiometric slabs in vacuum, at 0 K, with the film strained to the substrate. Indices are on the axes of each space group's standard setting. Each crystal was relaxed beforehand in r²SCAN+rVV10 in VASP. The learned potential PET-MAD ranked its faces and endings, and with D3 chose the arrangement, and but for magnetic metals and some other magnets set the film's thinning and inner displacements and each slab's far face, which DFT holds as they are. r²SCAN+rVV10 in our DFT code (PAW, 480 eV, dipole correction) relaxed up to 6 Å on each side of the interface, and the same atoms of each slab alone, for up to three pairs of endings. The values are those of the pair with the highest work of separation less the cost of its two cuts, which is the potential's less what the bare slabs gain in DFT.", "check_against_measurements": {"summary": "The works were compared with published values for 30 pairs. The 6 pairs of solid elements, whose values rest on estimated surface energies, were 0.27 J/m² off (root mean square), but the 24 of a metal on a carbide, nitride or boride, mostly measured as liquid drops and then raised by 28% (the median by which the solid metals' calculated surface energies exceed their liquids' measured surface tensions), were 1.3 J/m² too high on average, and their differences hardly beat predicting none (1.15 against 1.26 J/m²). The work functions of 41 faces, nearly all of elements, were 0.31 eV off, and 0.11 eV too low on average. Works between other compounds, and the distance, are unchecked. About a fifth of the library was added after this comparison: most of its magnets, ordered alloys and semimetals, every crystal of over 24 atoms, and those with Pr, Nd or a noble gas.", "properties": {"work of separation": {"bar": "missed, with an error in a change of 1.18 J/m², against a bar of 0.45 and 1.44 for predicting no change", "least_change_taken_as_resolved": "1.45 J/m²"}, "contact potential": {"bar": "missed, with an error in a change of 0.41 eV, against a bar of 0.30 and 0.82 for predicting no change", "least_change_taken_as_resolved": "0.45 eV"}}}, "warnings": ["Nothing tests how far the two crystals would react in time, or whether this interface could be grown. Other faces, endings or oxygen contents can give very different values."], "caution": "Some of these results are doubtful; see the notes after them.", "substrate": {"formula": "Sn", "space_group": "I4_1/amd", "lattice_lengths_A": [5.836, 5.836, 3.185], "face": "(100)", "cells_in_the_ending": 1, "outer_planes_before_relaxing": "Sn₂, Sn₂ at 2.9 Å", "bare_work_function_eV": 4.1}, "film": {"formula": "NbN", "space_group": "Fm-3m", "lattice_lengths_A": [4.404, 4.404, 4.404], "face": "(100)", "cells_in_the_ending": 1, "outer_planes_before_relaxing": "NbN, NbN at 2.2 Å", "on_the_relaxed_bare_face": "each element's outermost atom lies at a depth of 0.0 Å for N and 0.4 Å for Nb", "note": "The lattice lengths are the unstrained crystal's, and the bare levels the strained film's.", "bare_work_function_eV": 3.19}, "fit": "12 cells of NbN(100) on 6 of Sn(100), with [01-2] along [001], in 111.5 Å² and 192 atoms; the film is strained by +0.8% and −4.9% in the plane and +1.0% along its normal", "values": {"work_of_separation_J_per_m2": 1.13, "shortest_distance_across_A": 3.02, "contact_potential_eV": -0.91}, "standard_errors": {}, "definitions": {"work_of_separation_J_per_m2": "The energy to part the interface into two relaxed slabs, with the film still strained.", "shortest_distance_across_A": "The shortest distance between an atom of the substrate and one of the film.", "contact_potential_eV": "The film's work function less the substrate's, on the bare faces that join."}, "search": ["the learned potential PET-MAD, with D3's dispersion, relaxed 32 placings, and has a work of separation of 1.13 J/m² for this one", "Sn ends, before relaxing and in one cell of its face, in Sn₂, Sn₂ at 2.9 Å", "NbN ends, before relaxing and in one cell of its face, in NbN, NbN at 2.2 Å"], "other_endings": [], "bonding": "shortest distance across 3.02 Å (Nb–Sn, the film's atom first); contacts within 1.17 times their covalent radii and 0.7 Å of both atoms' shortest: Nb–Sn 10.8 per nm² at 3.02–3.16 Å", "structure": {"cell_A": [[-9.556, 0.0, 0.0], [-3.185, -11.673, 0.0], [0.0, 0.0, 35.84]], "symbols": "Sn Sn Sn Sn Sn Sn Sn Sn Sn Sn Sn Sn Sn Sn Sn Sn Sn Sn Sn Sn Sn Sn Sn Sn Sn Sn Sn Sn Sn Sn Sn Sn Sn Sn Sn Sn Sn Sn Sn Sn Sn Sn Sn Sn Sn Sn Sn Sn Nb N Nb N Nb N Nb N Nb N Nb N Nb N Nb N Nb N Nb N Nb N Nb N Nb N Nb N Nb N Nb N Nb N Nb N Nb N Nb N Nb N Nb N Nb N Nb N Nb N Nb N Nb N Nb N Nb N Nb N Nb N Nb N Nb N Nb N Nb N Nb N Nb N Nb N Nb N Nb N Nb N Nb N Nb N Nb N Nb N Nb N Nb N Nb N Nb N Nb N Nb N Nb N Nb N Nb N Nb N Nb N Nb N Nb N Nb N Nb N Nb N Nb N Nb N Nb N Nb N Nb N Nb N Nb N Nb N Nb N Nb N Nb N", "substrate_atoms": 48, "positions_from_the_learned_potential_A": [[-6.81, -2.91, 6.52], [-9.99, -5.83, 6.56], [-8.61, -5.84, 9.28], [-8.13, -2.92, 9.26], [-7.12, -2.84, 12.32], [-9.61, -5.84, 12.23], [-9.2, -5.19, 15.11], [-8.49, -2.29, 15.02], [-3.62, -2.91, 6.52], [-6.81, -5.83, 6.56], [-5.42, -5.84, 9.28], [-4.95, -2.92, 9.26], [-3.98, -2.99, 12.27], [-6.48, -5.82, 12.18], [-6.23, -5.85, 15.1], [-5.41, -2.94, 15.03], [-6.81, -8.75, 6.52], [-9.99, -11.67, 6.56], [-5.42, -0.0, 9.28], [-8.13, -8.76, 9.26], [-7.07, -8.76, 12.17], [-9.57, -11.6, 12.28], [-8.1, -11.64, 15.03], [-7.29, -8.73, 15.09], [-9.99, -2.91, 6.52], [-3.62, -5.83, 6.56], [-2.24, -5.84, 9.28], [-1.76, -2.92, 9.26], [-10.32, -2.94, 12.26], [-3.21, -5.86, 12.24], [-3.28, -6.53, 15.12], [-2.36, -3.59, 14.99], [-3.62, -8.75, 6.52], [-6.81, -11.67, 6.56], [-2.24, -0.0, 9.28], [-4.95, -8.76, 9.26], [-3.93, -8.75, 12.22], [-3.25, -0.06, 12.32], [-1.83, -0.62, 15.02], [-4.32, -9.38, 15.11], [-9.99, -8.75, 6.52], [-3.62, -11.67, 6.56], [-8.61, -0.0, 9.28], [-11.32, -8.76, 9.26], [-10.33, -8.73, 12.22], [-3.24, -11.66, 12.31], [-11.15, -10.98, 15.01], [-10.23, -8.04, 15.11], [-3.71, -1.94, 29.02], [-1.85, -0.96, 29.32], [-1.86, -0.96, 27.09], [-3.71, -1.93, 26.87], [-3.71, -1.93, 24.69], [-1.86, -0.96, 24.69], [-1.79, -1.09, 22.58], [-3.78, -1.8, 22.39], [-3.77, -1.81, 20.11], [-1.79, -1.06, 20.29], [-1.87, -0.92, 18.07], [-3.69, -1.95, 17.93], [-4.51, -4.85, 29.02], [-2.65, -3.88, 29.32], [-2.65, -3.88, 27.09], [-4.51, -4.85, 26.87], [-4.51, -4.85, 24.69], [-2.65, -3.88, 24.69], [-2.72, -3.74, 22.58], [-4.44, -4.97, 22.39], [-4.45, -4.96, 20.12], [-2.71, -3.77, 20.29], [-2.62, -3.91, 18.08], [-4.51, -4.82, 17.94], [-7.43, -3.88, 29.02], [-5.57, -2.91, 29.32], [-5.57, -2.9, 27.09], [-7.43, -3.88, 26.87], [-7.43, -3.88, 24.69], [-5.57, -2.91, 24.69], [-5.5, -3.03, 22.58], [-7.5, -3.75, 22.39], [-7.48, -3.76, 20.12], [-5.51, -3.01, 20.3], [-5.58, -2.88, 18.08], [-7.41, -3.9, 17.94], [-10.35, -2.91, 29.02], [-8.49, -1.93, 29.32], [-8.49, -1.93, 27.09], [-0.79, -2.9, 26.87], [-10.35, -2.91, 24.69], [-8.49, -1.94, 24.69], [-8.56, -1.79, 22.58], [-10.28, -3.02, 22.39], [-10.29, -3.02, 20.12], [-8.55, -1.83, 20.29], [-8.46, -1.98, 18.08], [-0.8, -2.89, 17.93], [-5.3, -7.77, 29.02], [-3.44, -6.8, 29.32], [-3.45, -6.79, 27.09], [-5.31, -7.77, 26.87], [-5.31, -7.77, 24.69], [-3.45, -6.8, 24.69], [-3.38, -6.92, 22.58], [-5.38, -7.64, 22.4], [-5.36, -7.65, 20.14], [-3.38, -6.9, 20.31], [-3.46, -6.75, 18.09], [-5.29, -7.78, 17.96], [-8.22, -6.8, 29.02], [-6.36, -5.83, 29.32], [-6.37, -5.82, 27.09], [-8.23, -6.8, 26.87], [-8.23, -6.8, 24.69], [-6.37, -5.83, 24.69], [-6.43, -5.68, 22.58], [-8.15, -6.92, 22.4], [-8.17, -6.91, 20.14], [-6.43, -5.72, 20.32], [-6.35, -5.85, 18.09], [-8.23, -6.79, 17.96], [-11.14, -5.83, 29.02], [-9.28, -4.85, 29.32], [-9.29, -4.85, 27.09], [-1.59, -5.82, 26.87], [-11.15, -5.83, 24.69], [-9.29, -4.85, 24.69], [-9.22, -4.98, 22.58], [-1.66, -5.69, 22.4], [-1.64, -5.7, 20.13], [-9.22, -4.96, 20.31], [-9.3, -4.82, 18.09], [-11.12, -5.84, 17.96], [-6.1, -10.69, 29.02], [-4.24, -9.72, 29.32], [-4.24, -9.71, 27.09], [-6.1, -10.69, 26.87], [-6.1, -10.69, 24.69], [-4.24, -9.72, 24.69], [-4.31, -9.58, 22.58], [-6.03, -10.81, 22.39], [-6.04, -10.8, 20.12], [-4.3, -9.61, 20.31], [-4.22, -9.74, 18.09], [-6.11, -10.66, 17.93], [-9.02, -9.72, 29.02], [-7.16, -8.74, 29.32], [-7.16, -8.74, 27.09], [-9.02, -9.71, 26.87], [-9.02, -9.72, 24.69], [-7.16, -8.74, 24.69], [-7.09, -8.87, 22.58], [-9.09, -9.59, 22.4], [-9.07, -9.6, 20.13], [-7.1, -8.85, 20.32], [-7.17, -8.71, 18.09], [-9.0, -9.74, 17.95], [-11.94, -8.74, 29.02], [-10.08, -7.77, 29.32], [-10.08, -7.77, 27.09], [-2.39, -8.74, 26.87], [-11.94, -8.74, 24.69], [-10.08, -7.77, 24.69], [-10.15, -7.63, 22.58], [-11.87, -8.86, 22.4], [-11.88, -8.86, 20.13], [-10.14, -7.66, 20.31], [-10.06, -7.81, 18.09], [-2.39, -8.72, 17.96], [-6.63, -0.96, 29.02], [-7.96, -11.66, 29.32], [-7.96, -11.66, 27.09], [-6.63, -0.96, 26.87], [-6.63, -0.96, 24.69], [-7.96, -11.66, 24.69], [-8.02, -11.52, 22.58], [-6.56, -1.08, 22.39], [-6.57, -1.07, 20.11], [-8.02, -11.55, 20.3], [-4.75, -0.02, 18.08], [-6.64, -0.95, 17.93], [-12.73, -11.66, 29.02], [-10.88, -10.69, 29.32], [-10.88, -10.69, 27.09], [-3.18, -11.66, 26.87], [-12.74, -11.66, 24.69], [-10.88, -10.69, 24.69], [-10.81, -10.82, 22.58], [-3.25, -11.53, 22.39], [-3.24, -11.54, 20.12], [-10.81, -10.79, 20.3], [-10.89, -10.66, 18.08], [-9.54, -0.01, 17.93]], "relaxed_positions_A": [[-6.81, -2.91, 6.52], [-9.99, -5.83, 6.56], [-8.61, -5.84, 9.28], [-8.13, -2.92, 9.26], [-7.15, -2.84, 12.21], [-9.58, -5.86, 12.21], [-9.22, -5.04, 15.05], [-8.41, -2.17, 14.92], [-3.62, -2.91, 6.52], [-6.81, -5.83, 6.56], [-5.42, -5.84, 9.28], [-4.95, -2.92, 9.26], [-4.06, -2.97, 12.24], [-6.44, -5.8, 12.21], [-6.29, -5.83, 15.07], [-5.47, -2.93, 14.94], [-6.81, -8.75, 6.52], [-9.99, -11.67, 6.56], [-5.42, -0.0, 9.28], [-8.13, -8.76, 9.26], [-7.12, -8.78, 12.19], [-9.48, -11.61, 12.25], [-8.03, -11.65, 14.95], [-7.24, -8.74, 15.06], [-9.99, -2.91, 6.52], [-3.62, -5.83, 6.56], [-2.24, -5.84, 9.28], [-1.76, -2.92, 9.26], [-10.37, -2.95, 12.53], [-3.17, -5.84, 12.25], [-3.35, -6.69, 15.07], [-2.53, -3.75, 14.95], [-3.62, -8.75, 6.52], [-6.81, -11.67, 6.56], [-2.24, -0.0, 9.28], [-4.95, -8.76, 9.26], [-3.97, -8.73, 12.2], [-3.21, -0.07, 12.23], [-1.91, -0.75, 14.93], [-4.3, -9.54, 15.04], [-9.99, -8.75, 6.52], [-3.62, -11.67, 6.56], [-8.61, -0.0, 9.28], [-11.32, -8.76, 9.26], [-10.38, -8.75, 12.24], [-3.18, -11.62, 12.53], [-10.99, -10.83, 14.93], [-10.18, -7.89, 15.06], [-3.66, -2.0, 29.03], [-1.8, -1.03, 29.33], [-1.8, -1.02, 27.1], [-3.66, -2.0, 26.88], [-3.66, -2.0, 24.7], [-1.81, -1.03, 24.7], [-1.78, -1.07, 22.57], [-3.76, -1.82, 22.38], [-3.75, -1.86, 20.09], [-1.8, -1.07, 20.26], [-1.8, -1.02, 18.06], [-3.72, -1.9, 17.83], [-4.46, -4.92, 29.03], [-2.6, -3.95, 29.33], [-2.6, -3.94, 27.1], [-4.46, -4.92, 26.88], [-4.46, -4.92, 24.7], [-2.6, -3.95, 24.7], [-2.72, -3.73, 22.59], [-4.44, -4.94, 22.41], [-4.43, -5.01, 20.12], [-2.68, -3.82, 20.27], [-2.71, -3.78, 18.07], [-4.55, -4.79, 17.89], [-7.38, -3.95, 29.03], [-5.52, -2.97, 29.33], [-5.52, -2.97, 27.1], [-7.38, -3.94, 26.88], [-7.38, -3.95, 24.7], [-5.52, -2.97, 24.7], [-5.5, -3.02, 22.57], [-7.48, -3.76, 22.41], [-7.46, -3.82, 20.13], [-5.51, -3.01, 20.28], [-5.59, -2.91, 18.07], [-7.45, -3.89, 17.93], [-10.29, -2.98, 29.03], [-8.44, -2.0, 29.33], [-8.44, -2.0, 27.1], [-0.74, -2.97, 26.88], [-10.3, -2.97, 24.7], [-8.44, -2.0, 24.7], [-8.56, -1.81, 22.58], [-10.29, -3.01, 22.39], [-10.26, -3.05, 20.1], [-8.52, -1.86, 20.26], [-8.52, -1.9, 18.06], [-0.8, -2.91, 17.84], [-5.25, -7.84, 29.03], [-3.39, -6.86, 29.33], [-3.4, -6.86, 27.1], [-5.26, -7.84, 26.88], [-5.26, -7.84, 24.7], [-3.4, -6.87, 24.7], [-3.37, -6.91, 22.56], [-5.36, -7.66, 22.43], [-5.36, -7.65, 20.16], [-3.37, -6.93, 20.31], [-3.5, -6.65, 18.1], [-5.25, -7.82, 17.97], [-8.17, -6.87, 29.03], [-6.31, -5.89, 29.33], [-6.32, -5.89, 27.1], [-8.18, -6.86, 26.88], [-8.17, -6.87, 24.7], [-6.32, -5.89, 24.7], [-6.43, -5.68, 22.58], [-8.17, -6.9, 22.44], [-8.14, -6.95, 20.16], [-6.42, -5.73, 20.32], [-6.37, -5.86, 18.09], [-8.27, -6.77, 17.97], [-11.09, -5.89, 29.03], [-9.23, -4.92, 29.33], [-9.24, -4.92, 27.1], [-1.54, -5.89, 26.88], [-11.09, -5.89, 24.7], [-9.24, -4.92, 24.7], [-9.22, -4.96, 22.57], [-1.64, -5.7, 22.43], [-1.62, -5.75, 20.17], [-9.2, -4.98, 20.3], [-9.36, -4.78, 18.1], [-11.14, -5.85, 18.0], [-6.05, -10.76, 29.03], [-4.19, -9.78, 29.33], [-4.19, -9.78, 27.1], [-6.05, -10.75, 26.88], [-6.05, -10.76, 24.7], [-4.19, -9.78, 24.7], [-4.31, -9.59, 22.59], [-6.04, -10.8, 22.43], [-6.04, -10.79, 20.14], [-4.3, -9.61, 20.31], [-4.14, -9.81, 18.1], [-6.06, -10.7, 17.95], [-8.97, -9.78, 29.03], [-7.11, -8.81, 29.33], [-7.11, -8.81, 27.1], [-8.97, -9.78, 26.88], [-8.97, -9.78, 24.7], [-7.11, -8.81, 24.7], [-7.1, -8.87, 22.55], [-9.08, -9.62, 22.4], [-9.07, -9.59, 20.12], [-7.08, -8.88, 20.31], [-7.15, -8.71, 18.09], [-8.95, -9.8, 17.89], [-11.89, -8.81, 29.03], [-10.03, -7.84, 29.33], [-10.03, -7.83, 27.1], [-2.34, -8.81, 26.88], [-11.89, -8.81, 24.7], [-10.03, -7.84, 24.7], [-10.16, -7.64, 22.58], [-11.88, -8.85, 22.43], [-11.88, -8.86, 20.16], [-10.13, -7.66, 20.31], [-10.01, -7.93, 18.1], [-2.37, -8.74, 17.99], [-6.58, -1.03, 29.03], [-7.91, -11.73, 29.33], [-7.91, -11.72, 27.1], [-6.58, -1.03, 26.88], [-6.58, -1.03, 24.7], [-7.91, -11.73, 24.7], [-8.03, -11.54, 22.59], [-6.58, -1.07, 22.39], [-6.57, -1.06, 20.09], [-7.99, -11.58, 20.28], [-4.74, -0.01, 18.08], [-6.61, -1.02, 17.83], [-12.68, -11.73, 29.03], [-10.83, -10.76, 29.33], [-10.83, -10.75, 27.1], [-3.13, -11.73, 26.88], [-12.69, -11.73, 24.7], [-10.83, -10.76, 24.7], [-10.81, -10.82, 22.57], [-3.23, -11.56, 22.38], [-3.24, -11.55, 20.1], [-10.82, -10.78, 20.26], [-10.8, -10.8, 18.07], [-9.52, -0.01, 17.83]], "largest_force_eV_per_A": 0.067}, "notes_on_the_results": {"warnings": ["The joined cell has rearranged, moving an atom of Sn in Sn by 1.3 Å, and another search could end elsewhere."]}, "run_times": ["structure search with the learned potential PET-MAD and D3 (192 atoms): 243 s on 16 vCPUs (AMD EPYC).", "r²SCAN+rVV10 relaxation of a slab in our DFT code, 3 runs (48 to 192 atoms): 82 to 1,547 s each on 16 vCPUs (AMD EPYC).", "r²SCAN+rVV10 single point of a slab in our DFT code (192 atoms): 244 s on 60 vCPUs (Intel Xeon).", "r²SCAN+rVV10 single point of a slab in our DFT code, 2 runs (48 to 144 atoms): 83 to 162 s each on 16 vCPUs (AMD EPYC)."]}